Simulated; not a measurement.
{"formula": "Pd5Te", "space_group": "C2/m", "property": "pair of antisites", "of": {"defect": "Pd and Te on each other's sites", "charge": 0}, "method": {"name": "r²SCAN supercell, relaxed in a fixed cell", "program": "our DFT code", "known_error": "It wasn't checked against measurement; in our tests larger cells changed it by up to 0.52 eV, and may change it by more where the two atoms aren't neighbours or leave their sites."}, "notes": ["Two nearby atoms of unlike elements, from among Pd and Te, were exchanged in a supercell of 48 atoms that repeats every 9.8 Å, and all atoms were relaxed in the fixed cell.", "An element's sites are numbered in the order in which the structure lists them.", "The values leave out spin–orbit coupling."], "structure": {"cell": {"a": 5.703, "b": 7.963, "c": 8.637, "beta": 96.82}, "sites": [["Pd", "4g", 0, 0.1981, 0], ["Pd", "4i", 0.2578, 0, 0.5137], ["Pd", "4i", 0.3336, 0, 0.8524], ["Pd", "8j", 0.0233, 0.2393, 0.6678], ["Te", "4i", 0.2334, 0, 0.2095]], "relaxed_in": "r²SCAN", "starting_structure": "a calculated one, made by putting other elements into a structure from the Materials Project or the Crystallography Open Database and relaxing it with the learned potential PET-OMat"}, "values": {"energy_to_exchange_two_nearby_atoms_eV": 0.78}, "ground_state": {"method": "r²SCAN", "program": "our DFT code", "energy_above_hull_meV_per_atom": 0, "magnetic_order": "none"}, "notes_on_the_results": {"notes": ["The cheapest pair is Pd2–Te (2.61 Å), whose exchange takes 0.78 eV.", "The mean distance to the atoms that were nearest to each site goes from 2.81 to 2.85 Å with Te on Pd2's site (10 Pd, which end at 2.65 to 3.25 Å) and from 2.65 to 2.71 Å with Pd on Te's site (7 Pd and 1 Te). Those atoms are each site's nearest before the swap, and needn't be so afterwards.", "A learned potential (PET-OMat) gave DFT its first guesses, and found no other low minimum by pushing the atoms around this pair, leaving aside any in which it goes back. Also relaxed: Pd4–Te (2.70 Å), 0.16 eV higher; Pd4–Te (2.65 Å), 0.17 eV higher; Pd3–Te (2.59 Å), 0.27 eV higher; Pd1–Te (2.64 Å), 0.74 eV higher. That comparison is only on the relaxation's coarser k-points.", "The remaining notes are on the crystal's structure and ground state.", "An estimate puts this formula's other structure higher. It rests on a stored DFT result in VASP's r²SCAN, shifted by a fit to the scale of our DFT code's r²SCAN. Only the shift depends on a structure that a learned potential relaxed."]}, "run_times": {"this_property": ["The learned potential PET-OMat, relaxations of a supercell with an antisite pair (48 atoms, 5 defect positions): 22 s on 16 vCPUs (AMD EPYC).", "Our DFT code, r²SCAN relaxation in a fixed cell, 3 runs (48 atoms, 3×3×3 k-mesh): from 1.9 min to 3.9 min (both of those: 4 steps) on 4 vCPUs (Intel Xeon), summing to 8.9 min.", "Our DFT code, r²SCAN relaxation in a fixed cell, 3 runs (48 atoms, 3×3×3 k-mesh, 4 steps): 48 s to 3.6 min each on 16 vCPUs, summing to 6.1 min.", "Our DFT code, r²SCAN single point, 12 runs: from 10 s (12 atoms, 108 k-points) to 16 min (48 atoms, 3×3×3 k-mesh, spin-polarised) on 4 vCPUs, summing to 78 min.", "Our DFT code, r²SCAN single point (48 atoms, 180 k-points): 4.4 min on 16 vCPUs (Intel Xeon).", "Together these used 8.7 vCPU-hours.", "Its runs, timed or not, include those on the perfect crystal."]}}